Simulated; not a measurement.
{"formula": "RbCeHgTe3", "space_group": "Cmcm", "property": "magnetic ordering temperature, exchange couplings and magnons", "method": {"name": "r²SCAN+rVV10 fit to collinear orders' energies, with a classical Monte Carlo", "program": "The DFT code and UppASD 6.0.2", "known_error": "Our tests had too few crystals with such spins to give its error."}, "notes": ["The couplings are from the energies of collinear orders, with the relaxed crystal held. 12 runs were made, in cells of up to 24 atoms. The k-meshes have 24 to 81 points.", "The Curie–Weiss temperature is much rougher than an ordering temperature, and can have the wrong sign where couplings compete.", "With the same couplings, quantum spins S would have mean-field and Curie–Weiss temperatures (S + 1)/S times as large as these classical ones.", "The remaining notes are on the crystal's structure and ground state.", "r²SCAN leaves the 4f electron of trivalent Ce at the Fermi level, which can make an insulator a metal. A partly filled 4f shell has several states in r²SCAN, and a calculation can end in one that is up to 0.1 eV per atom above the lowest.", "Beside the open 4f shell of trivalent Ce, Eu or Yb, the gap in r²SCAN+rVV10 usually opens at the 4f levels, and was 4 to 8 times too narrow in our tests on five oxides.", "r²SCAN+rVV10 can choose the wrong magnetic order, or give one to a crystal that really has none."], "caution": "Some of these results are doubtful; see the notes after them.", "values": {"neel_temperature_K": null}, "structure": {"cell": {"a": 4.592, "b": 15.905, "c": 11.989}, "sites": [["Rb", "4c", 0, 0.2479, 0.25], ["Ce", "4a", 0, 0, 0], ["Hg", "4c", 0, 0.5405, 0.25], ["Te", "4c", 0, 0.9271, 0.25], ["Te", "8f", 0, 0.3646, 0.5532]], "relaxed_in": "r²SCAN+rVV10", "starting_structure": "a calculated one from the Open Quantum Materials Database"}, "ground_state": {"method": "r²SCAN+rVV10", "program": "dft", "energy_above_hull_meV_per_atom": 0, "magnetic_order": "antiferromagnetic"}, "notes_on_the_results": {"notes": ["The fit is too poor for any of the figures below to be given as a value. Such a misfit comes from couplings of more than two spins, from orbitals that are filled differently in different orders, or from longer couplings than could be fitted.", "They are fitted to E = −Σ J e·e over pairs of unit vectors, so a positive J favours parallel spins. There are 4 couplings, out to 8.3 Å, which take in those of longer bonds. Of the couplings, 3 are too small to tell from none, and taken as none. The model lacks a coupling between spins two steps apart along a row of neighbours, at 9.2 Å, which no order in a merely doubled cell can show. The fit misses the energies by 50 meV per spin, where those energies span 200 meV per spin. The spins are Ce 1.0 μB, by the orders' net moments. Spin–orbit coupling is left out, and the functional describes the f moments of Ce badly, so what follows may be far from the truth.", "The chief couplings in meV, each with the first atom's number of such neighbours: Ce–Ce +11.7 (4 at 7.55 Å).", "All of one atom's couplings add up to: Ce +46.7 meV.", "In the model this order is stable against every small turn, so no spiral, canting or other order lies lower.", "In a classical Monte Carlo (UppASD) it orders at 78 K, against 181 K in mean field. In one direction its order has next to no stiffness, since its layers or chains are hardly coupled or since couplings cancel, and a lone layer or chain of such spins never quite orders. So the Monte Carlo's figure is only an estimate: the temperature at which the order spreads across the finite sample that was simulated, or across one of its layers. Whether and where the real crystal orders would depend on its anisotropy and on quantum fluctuations, which are left out. The Curie–Weiss temperature is +181 K for these classical spins.", "Magnons, by UppASD's linear spin-wave theory without anisotropy: their band is 187 meV wide, and a softer mode lies below the long waves, so no speed is given for them."]}, "run_times": {"this_property": ["r²SCAN+rVV10 single point, 12 runs (spin-polarised): from 68 s (12 atoms, 81 k-points) to 32 min (24 atoms, 32 k-points) on 16 vCPUs, summing to 84 min.", "UppASD, classical Heisenberg Monte Carlo temperature scan with the model's ground state and spin waves (4 spins and 8 couplings per cell, supercells of some thousands of spins): 41 s on 16 vCPUs (AMD EPYC).", "Together these used 23 vCPU-hours."]}}